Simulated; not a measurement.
{"formula": "K2Zn2O3", "space_group": "P2_1/c", "property": "refractive index and optical absorption", "method": {"name": "r²SCAN by independent particles, moved to HSE06's gap, without excitons, local fields, phonons or spin–orbit coupling", "program": "dft", "known_error": "In our tests on 54 crystals with direct gaps over 1.2 eV, it missed the refractive index measured below the gap by 3% on average, while Abbe numbers were about a quarter too high, and absorption near the edge was often only half the measured."}, "notes": ["The onsets share the error of HSE06's gap. In our tests on 31 oxides and halides of Zn, Cd, Ga, In, Ge, Sn or Sb, HSE06's gap was nearly always narrower than the measured one, by 0.55 eV on average.", "The remaining notes are on the crystal's structure and ground state.", "The gap of an oxide of Zn, Cd, In or tetravalent Sn in r²SCAN is often half the real one."], "caution": "The crystal's structure or ground state is in some doubt; see the notes after the results.", "values": {"refractive_index_at_long_wavelengths": 1.81, "electronic_permittivity": 3.29, "refractive_index_at_589_nm": 1.87, "refractive_index_at_589_nm_by_polarisation": {"at 48° from c": 1.85, "along b": 1.88, "at 24° from a": 1.88}, "birefringence_at_long_wavelengths": 0.028, "birefringence_at_589_nm": 0.031, "abbe_number": 18, "onset_of_direct_absorption_at_1_per_μm_eV": 3.21, "onset_above_band_gap_eV": 0.06, "onset_of_direct_absorption_at_10_per_μm_eV": 4.01, "direct_absorption_at_589_nm_per_μm": 0, "efficiency_of_an_ideal_solar_cell_0.5_μm_thick_by_direct_absorption_percent": 2.7}, "structure": {"cell": {"a": 5.832, "b": 6.155, "c": 6.328, "beta": 114.26}, "sites": [["K", "4e", 0.1844, 0.1304, 0.4265], ["Zn", "4e", 0.3334, 0.6123, 0.5738], ["O", "2a", 0, 0, 0], ["O", "4e", 0.4104, 0.6396, 0.2929]], "relaxed_in": "r²SCAN", "starting_structure": "a calculated one from the Materials Project"}, "ground_state": {"method": "r²SCAN", "program": "dft", "energy_above_hull_meV_per_atom": 1, "magnetic_order": "none"}, "notes_on_the_results": {"notes": ["Every transition is moved up by 1.12 eV, which makes the least direct gap 3.15 eV, as in HSE06. That is also its band gap.", "The transition across r²SCAN's least direct gap, at Γ, is allowed: its Kane energy 2|p|²/m is 1.48 eV, as a mean over polarisations. Another strong transition lies only 0.12 eV higher, and isn't counted.", "Some polarisation reaches 1 per μm at 3.16 eV, and at 3.37 eV all of them do, a spread of 0.22 eV. The first polarisation lies perpendicular to the bc plane and the last along c, 89° apart.", "Up to 10 eV, the mean ε₂, smoothed by 0.1 eV, has a peak of 3.0 at 9.4 eV.", "Sunlight (AM1.5G) offers 1.2 mA/cm² above the band gap of 3.15 eV, of which a film 500 nm thick on a mirror, with no reflection at its front, absorbs 1.0. With only the radiative loss of a perfect absorber with that gap, a film's efficiency would be 2.7%.", "The remaining notes are on the crystal's structure and ground state.", "Learned potentials relaxed some other structures of this formula and put them higher, and DFT didn't calculate them, so one may still be lower."]}, "run_times": {"this_property": ["HSE06 single point with band energies (14 atoms, 48 k-points, bands at 4 k-points): 30 s on 16 vCPUs (Intel Xeon).", "r²SCAN single point with independent-particle optics (14 atoms, 72 k-points, 36-point k-mesh for the optics, 104 bands, k·p interpolation between the k-points): 21 s on 4 vCPUs (AMD EPYC).", "r²SCAN single point with independent-particle optics (14 atoms, 72 k-points, 1 k-point for the optics, 21 empty bands): 14 s on 4 vCPUs (Intel Xeon).", "Together these used 10 vCPU-minutes."]}}